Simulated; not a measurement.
{"formula": "Sm2TiO5", "space_group": "Pnma", "property": "relaxed structure and formation energy", "method": {"name": "r²SCAN", "program": "our DFT code", "known_error": "On compounds of trivalent lanthanides with 4f in the core in our tests, it missed measured volumes by 1.5% and five formation enthalpies by 0.1 eV per atom on average. Its competing phases and elements may have used any of our builds. Put on one zero, their energies agreed within 0.13 meV per atom in nine of ten, but about one magnetic run in fifty ended in another state."}, "notes": ["A learned potential took the relaxation's first steps, and DFT finished it. No distortion of lower symmetry was looked for, except any that an order of spins or orbitals brings, so the crystal may be unstable against one.", "The hull is built from a list of measured and predicted phases of these elements, in the same method. Most of those were relaxed by a learned potential and then loosely by DFT, which in a few left the potential's cell as it was.", "A label such as Sm1 counts that element's sites, in the structure's order.", "The formation energy is relative to rhombohedral Sm, ω-Ti (lower in r²SCAN than its usual form) and O₂ molecules.", "The relaxed crystal is itself among the listed phases, one from the Materials Project.", "Sm is calculated as trivalent, with its 4f electrons held in the core, so their moment and levels are left out. Its PAW file is pslibrary's, regenerated with an added f projector that was set by agreement with VASP.", "Holding 4f in the core leaves false steps in formation energy from one lanthanide to the next. In our tests against measurement, and relative to La₂O₃, the sesquioxides in plain r²SCAN are bound too weakly by 0.4 eV for each Pr, 0.25 for Nd and 0.1 for Sm, and too strongly by up to 0.1 for Tb to Er and 0.2 for Tm. Gd's and Lu's, with 4f in the valence, are 0.15 and 0.2 too weak on that scale. The steps are smaller in alloys. The energy above the hull mostly cancels these steps. A frozen 4f shell overstates the lanthanides' contraction. In our r²SCAN tests against measured cells, insulators' volumes were typically 2% too large with Pr or Nd and 1 to 2% too small with Dy to Tm, against 0.5% too large with Y, La or Lu. Sm's empty 4f level may really lie below the conduction band, and narrow the gap.", "The gap in r²SCAN is usually too narrow, unless a real 4f level lies inside it."], "caution": "Some of these results are doubtful; see the notes after them.", "values": {"formation_energy_eV_per_atom": -3.686, "energy_above_hull_meV_per_atom": 0, "band_gap_eV": 3.88, "gap_is_direct": false, "least_direct_gap_eV": 3.99, "density_g_per_cm3": 6.25, "volume_Å3_per_atom": 14.24, "magnetic_order_without_4f_moments": "none", "dimensions_of_bonding": 3, "is_polar": false, "nearest_neighbours_Å": {"Ti–O": 1.77, "Sm–O": 2.33}, "neighbours": {"Sm1 and Sm2": "7 O at 2.33 to 2.44 Å", "Ti": "5 O at 1.77 to 1.98 Å [TiO₅ square pyramid]", "O1": "1 Ti at 1.77 Å and 2 Sm at 2.42 Å", "O2 and O3": "1 Ti at 1.89 to 1.90 Å and 3 Sm at 2.33 to 2.41 Å", "O4": "2 Ti at 1.98 Å (145° apart) and 2 Sm at 2.41 and 2.44 Å", "O5": "4 Sm (1 at 2.34, 1 at 2.39 and 2 at 2.40 Å)"}, "shortest_distances_of_other_pairs_Å": {"Sm–Ti": 3.39, "Sm–Sm": 3.69, "Ti–Ti": 3.78}, "lowest_mixture_of_other_formulas": [{"formula": "Sm2Ti2O7", "space_group": "P2_1", "share_of_atoms": 0.688, "formation_energy_eV_per_atom": -3.631, "structure_is_by_analogy": true}, {"formula": "Sm2O3", "space_group": "Ia-3", "share_of_atoms": 0.312, "formation_energy_eV_per_atom": -3.729, "structure_is_from": "the Materials Project"}], "energy_above_that_mixture_meV_per_atom": -25}, "measured": ["Measured on Sm2TiO5 (Pnma): optical gap 4.7 eV (film, 298 K, oxidised Sm/TiO2 bilayer on quartz, Tauc plot)."], "structure": {"cell": {"a": 10.581, "b": 3.78, "c": 11.397}, "sites": [["Sm", "4c", 0.1096, 0.25, 0.2215], ["Sm", "4c", 0.1375, 0.25, 0.5557], ["Ti", "4c", 0.1789, 0.25, 0.8778], ["O", "4c", 0.0156, 0.25, 0.8434], ["O", "4c", 0.2232, 0.25, 0.0384], ["O", "4c", 0.2621, 0.25, 0.7298], ["O", "4c", 0.2646, 0.25, 0.3805], ["O", "4c", 0.4921, 0.25, 0.1044]], "relaxed_in": "r²SCAN", "before_relaxation": {"source": "a calculated one from the Materials Project", "space_group": "Pnma", "cell": {"a": 10.599, "b": 3.783, "c": 11.401}, "sites": [["Sm", "4c", 0.1092, 0.25, 0.2217], ["Sm", "4c", 0.1371, 0.25, 0.5566], ["Ti", "4c", 0.1795, 0.25, 0.8782], ["O", "4c", 0.0159, 0.25, 0.8428], ["O", "4c", 0.2234, 0.25, 0.0393], ["O", "4c", 0.2629, 0.25, 0.7301], ["O", "4c", 0.2644, 0.25, 0.3811], ["O", "4c", 0.4924, 0.25, 0.1042]]}}, "notes_on_the_results": {"notes": ["Through its 7 O, Sm1 shares edges with 5 Sm and 2 Ti, and corners with 2 Sm and 3 Ti. Through its 7 O, Sm2 shares edges with 7 Sm and 2 Ti, and corners with 2 Sm and 1 Ti. Through its 5 O, Ti shares edges with 4 Sm, and corners with 4 Sm and 2 Ti (Ti–O–Ti 145°).", "Learned potentials relaxed some other structures of this formula and put them higher, and DFT didn't calculate them, so one may still be lower.", "No moments survive from a start with parallel spins.", "The band gap is indirect, from a point near k = (0.37, 0.36, 0) to Γ. The least direct gap lies at Γ. Here k is in the reciprocal axes of the conventional cell."]}, "run_times": {"relaxation_and_ground_state": ["The learned potential PET-OMat, first guess at the structure, which DFT may not use (32 atoms): 16 s on 4 vCPUs (AMD EPYC).", "Our DFT code, r²SCAN single point (32 atoms, 24 k-points, spin-polarised): 33 s on 4 vCPUs (AMD EPYC).", "Our DFT code, r²SCAN single point (32 atoms, 90 k-points): 20 s on 16 vCPUs (Intel Xeon).", "Our DFT code, r²SCAN relaxation (32 atoms, 24 k-points, 6 steps): 15 s on 16 vCPUs (AMD EPYC).", "Our DFT code, r²SCAN single point with band energies, 3 runs (32 atoms, 20 k-points): from 10 s (bands at 20 k-points) to 18 s (bands at 58 k-points) on 16 vCPUs (AMD EPYC), summing to 39 s.", "Together these used 23 vCPU-minutes."]}}